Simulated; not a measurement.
{"material": "amorphous SiO₂/largely crystalline HfO₂ with an oxide layer of 50% Lu and 50% Sr", "family": "dipole layers between amorphous silica and largely crystalline hafnia", "design": {"dopant": "Sr", "codopant": "Lu", "share": 50}, "added_cations_1e14_per_cm2": {"Lu": 3.63, "Sr": 3.63}, "method": "Learned potentials made this structure. NEP89 quenched the two films, and PET-MAD relaxed them, and then, with every mass set to 25 u, melted the middle of the stack at 5000 K, held it at 3200 K for 4.5 ps, cooled it to 1400 K in 9 ps and then to 100 K, and relaxed it. r²SCAN at 500 eV (PAW, Γ point, dipole correction) then relaxed it for up to 12 steps, towards 0.12 eV/Å. Atoms tagged 0 stayed where the potentials put them, and those tagged 2 moved as one body. The undoped stacks' and crystalline oxides' values were calculated beforehand in the DFT code, with the same PAW files. A threshold shift is the vacuum step of a blank, which is the same stack with a layer of HfO₂, less this stack's.", "check_against_measurements": "This method missed its check: for six elements, differences between mean shifts were 0.32 V off, where 0.25 was allowed and predicting no change gives 0.44. That supports a large change's direction, and not its size. The other quantities are unchecked. No measured shift was compared for Lu. Measured with Sr alone, in other stacks: the most negative of five caps of unknown dose (Kirsch et al., Applied Physics Letters, 2008), whose shifts were 0.25 to 0.6 V in size (Sivasubramani et al., VLSI Symposium 2007).", "limits": "There is no silicon channel, gate metal or fixed charge, and the layer was put at the interface by hand. The potentials have no explicit long-range electrostatics. PET-MAD's energies favour large dipoles more than r²SCAN's do, so it probably exaggerates differences between layers. The slab's free faces can set its gap. The melt's height is fixed by an assumed volume for each oxide, which the added thickness mostly repeats.", "note": "This is one small glass. Its step scatters from glass to glass by 0.6 to 1.2 V, depending on the layer, so only the mean of many is a prediction. A state's shares are as the DFT code divides it among the atoms, and another division would give other shares.", "zero_of_the_shifts": "The blank only adds HfO₂ to HfO₂, which should shift nothing, yet its vacuum step lies 0.26 ± 0.05 V from that of the stack with no layer, for an unknown cause. So the zero of these shifts is unsure by about that much, and those from the blank were mostly more negative than the measured ones.", "threshold_shift_of_all_cells_V": {"mean": -0.801, "standard_error": 0.08, "cells": 128, "mean_from_the_stack_with_no_layer": -0.537}, "r2SCAN": {"vacuum_step_hafnia_less_silica_eV": -0.371, "slab_gap_eV": 4.219, "highest_filled_state_shares": {"Si": 0.0, "O": 0.96, "Hf": 0.04, "Lu": 0.0, "Sr": 0.0}, "lowest_empty_state_shares": {"Si": 0.13, "O": 0.69, "Hf": 0.03, "Lu": 0.04, "Sr": 0.12}, "threshold_shift_V": -1.173, "largest_force_left_eV_per_angstrom": 0.108, "dopants": {"Lu": {"effective_coordination_number": 4.86, "oxygen_bond_angstrom": 2.201, "share_of_its_oxygens_on_Si": 0.35, "share_of_its_oxygens_on_Hf": 0.65}, "Sr": {"effective_coordination_number": 4.83, "oxygen_bond_angstrom": 2.524, "share_of_its_oxygens_on_Si": 0.47, "share_of_its_oxygens_on_Hf": 0.65}}, "Si_O_Si_bridges": 42, "oxygens_on_one_Si": 12, "O_O_bonds": 0}, "structure_from_the_learned_potentials": {"cell_angstrom": [10.5, 10.5, 29.0], "elements": "Si O Si Si Si O O O O Si O O Si O O O O O Si O O Si O O Si Si O Si O Si O O O O Si O O Si O Si O O O Si Si O Si Si Si O Si O O O Si O O O O O O O O Si O O O O O Si O O Hf O Hf O O O O O O Hf O O O Hf Hf O Hf O O Hf Hf Hf O O Hf O Hf O O Hf Hf Hf O Hf O O O Hf O O Hf Hf Hf O O O O O O Hf O O Hf O O O O O O O O O O Hf O O Hf Hf O O O O Lu Lu Sr O Sr Lu Lu O O O O Sr O O Sr O O O", "tags": "000010011100010000011100110110011101101110000110110000111001101111001000221212122212212122222111211121122122221122122121122111222221111112111111111111111111111111", "positions_angstrom": [[8.664, 9.329, 6.302], [10.185, 8.838, 6.241], [7.684, 6.596, 6.155], [7.259, 2.282, 8.581], [5.183, 8.858, 11.909], [2.057, 10.131, 6.223], [5.978, 1.662, 7.787], [2.656, 5.542, 11.603], [10.218, 0.554, 11.404], [2.683, 2.305, 9.233], [9.453, 3.037, 5.308], [3.985, 9.291, 7.698], [4.941, 5.082, 6.328], [6.816, 8.714, 12.096], [10.035, 4.465, 7.557], [1.264, 8.725, 8.287], [8.048, 9.364, 7.822], [1.68, 3.224, 8.355], [7.469, 8.053, 8.622], [2.083, 1.808, 10.675], [3.258, 7.659, 9.541], [5.824, 0.323, 14.048], [6.226, 5.941, 5.812], [8.746, 0.332, 5.692], [5.144, 4.36, 9.26], [4.266, 5.8, 11.857], [8.416, 2.32, 7.466], [7.945, 7.577, 11.629], [4.033, 3.197, 9.541], [5.539, 1.998, 6.242], [4.389, 0.881, 5.971], [0.271, 8.797, 14.574], [0.922, 7.324, 10.615], [7.628, 1.47, 9.942], [3.386, 0.126, 7.013], [0.128, 5.396, 12.33], [0.57, 4.856, 10.0], [2.026, 5.938, 6.176], [7.585, 6.083, 11.725], [1.33, 0.528, 11.522], [6.658, 3.716, 9.213], [6.88, 1.986, 5.319], [7.811, 8.13, 5.554], [4.512, 8.522, 9.0], [0.859, 4.606, 8.472], [8.91, 3.906, 13.805], [10.223, 4.814, 13.786], [1.22, 8.806, 6.665], [1.115, 5.821, 11.165], [5.085, 5.409, 10.488], [9.922, 4.499, 5.928], [8.8, 5.603, 5.533], [1.813, 5.718, 7.777], [5.887, 7.891, 8.481], [9.611, 7.859, 14.064], [10.222, 4.384, 17.044], [4.494, 7.407, 12.218], [4.932, 5.23, 7.932], [3.539, 5.602, 5.71], [1.912, 9.71, 10.697], [8.216, 7.929, 14.857], [0.9, 5.006, 5.412], [4.953, 9.344, 10.366], [1.799, 8.393, 9.775], [8.136, 8.226, 10.098], [9.255, 8.101, 12.462], [4.967, 3.49, 6.018], [1.839, 7.519, 5.923], [10.064, 6.289, 14.557], [8.409, 1.913, 5.895], [7.998, 6.759, 7.77], [3.024, 1.074, 8.256], [6.224, 5.316, 22.166], [7.336, 3.566, 21.875], [2.538, 10.476, 19.359], [10.057, 0.064, 21.678], [5.992, 9.75, 15.284], [7.666, 1.817, 23.689], [3.487, 5.982, 19.311], [4.858, 1.813, 23.641], [10.056, 3.559, 21.674], [3.56, 0.063, 23.264], [10.241, 6.401, 18.981], [2.088, 0.062, 21.872], [7.337, 0.068, 21.876], [9.937, 0.643, 18.033], [0.972, 1.813, 22.155], [6.304, 5.676, 19.893], [0.974, 8.813, 22.157], [2.416, 8.814, 23.687], [2.415, 1.816, 23.681], [8.812, 3.563, 23.262], [0.974, 5.312, 22.156], [3.133, 3.701, 19.776], [8.911, 10.235, 16.422], [5.166, 1.671, 14.691], [6.225, 8.817, 22.164], [1.344, 5.038, 20.119], [5.071, 7.181, 19.306], [8.422, 4.478, 19.215], [4.808, 0.066, 21.681], [1.679, 6.999, 19.224], [6.828, 3.282, 18.77], [8.811, 0.066, 23.264], [7.668, 5.314, 23.692], [4.444, 2.519, 16.641], [10.11, 1.814, 23.634], [4.858, 5.315, 23.64], [2.086, 7.063, 21.874], [6.222, 1.816, 22.165], [2.7, 1.81, 20.15], [1.314, 10.393, 17.822], [3.56, 7.062, 23.266], [3.558, 3.563, 23.264], [7.227, 0.04, 19.49], [10.055, 7.062, 21.674], [4.858, 8.813, 23.637], [1.368, 8.827, 20.052], [2.415, 5.313, 23.686], [3.432, 4.086, 15.949], [6.354, 1.806, 20.089], [8.814, 7.064, 23.265], [7.668, 8.82, 23.691], [1.928, 3.535, 18.179], [10.366, 3.986, 19.092], [8.199, 7.358, 17.646], [4.807, 7.064, 21.681], [10.11, 5.312, 23.631], [4.807, 3.564, 21.682], [2.087, 3.565, 21.869], [10.11, 8.809, 23.633], [4.844, 10.081, 12.916], [6.492, 8.608, 20.056], [3.752, 8.866, 18.926], [0.008, 2.051, 19.381], [7.566, 8.877, 16.485], [8.082, 1.698, 18.273], [7.336, 7.067, 21.881], [1.382, 3.244, 16.263], [4.509, 9.502, 17.034], [0.071, 1.712, 16.239], [6.4, 10.011, 17.787], [4.703, 3.416, 18.589], [3.155, 9.108, 15.691], [8.236, 0.145, 11.43], [8.304, 6.799, 19.727], [3.138, 2.815, 13.427], [5.249, 7.532, 17.294], [7.094, 3.936, 12.136], [10.043, 6.489, 16.853], [1.517, 10.415, 15.254], [1.584, 6.979, 17.256], [1.046, 4.102, 14.412], [1.814, 0.668, 13.056], [7.215, 0.8, 13.265], [3.484, 6.517, 15.809], [2.632, 1.754, 15.628], [3.943, 0.79, 17.787], [8.237, 2.121, 15.52], [6.404, 3.106, 16.792], [8.987, 9.783, 19.19], [4.754, 4.784, 12.981]]}, "structure_after_r2SCAN": {"cell_angstrom": [10.5, 10.5, 29.0], "elements": "Si O Si Si Si O O O O Si O O Si O O O O O Si O O Si O O Si Si O Si O Si O O O O Si O O Si O Si O O O Si Si O Si Si Si O Si O O O Si O O O O O O O O Si O O O O O Si O O Hf O Hf O O O O O O Hf O O O Hf Hf O Hf O O Hf Hf Hf O O Hf O Hf O O Hf Hf Hf O Hf O O O Hf O O Hf Hf Hf O O O O O O Hf O O Hf O O O O O O O O O O Hf O O Hf Hf O O O O Lu Lu Sr O Sr Lu Lu O O O O Sr O O Sr O O O", "tags": "000010011100010000011100110110011101101110000110110000111001101111001000221212122212212122222111211121122122221122122121122111222221111112111111111111111111111111", "positions_angstrom": [[8.664, 9.329, 6.302], [10.185, 8.838, 6.241], [7.684, 6.596, 6.155], [7.259, 2.282, 8.581], [5.189, 9.019, 11.833], [2.057, 10.131, 6.223], [5.978, 1.662, 7.787], [2.618, 5.67, 11.569], [10.282, 0.605, 11.258], [2.711, 2.325, 9.214], [9.453, 3.037, 5.308], [3.985, 9.291, 7.698], [4.941, 5.082, 6.328], [6.806, 8.816, 12.019], [10.035, 4.465, 7.557], [1.264, 8.725, 8.287], [8.048, 9.364, 7.822], [1.68, 3.224, 8.355], [7.469, 8.053, 8.622], [2.144, 1.849, 10.668], [3.266, 7.656, 9.541], [5.886, 0.628, 13.808], [6.226, 5.941, 5.812], [8.746, 0.332, 5.692], [5.164, 4.38, 9.274], [4.217, 5.972, 11.827], [8.416, 2.32, 7.466], [7.918, 7.628, 11.636], [4.048, 3.218, 9.536], [5.539, 1.998, 6.242], [4.389, 0.881, 5.971], [0.3, 8.781, 14.565], [0.876, 7.392, 10.544], [7.646, 1.419, 9.87], [3.386, 0.126, 7.013], [0.029, 5.574, 12.248], [0.59, 4.867, 9.996], [2.026, 5.938, 6.176], [7.504, 6.162, 11.875], [1.37, 0.561, 11.462], [6.661, 3.718, 9.204], [6.88, 1.986, 5.319], [7.811, 8.13, 5.554], [4.512, 8.522, 9.0], [0.859, 4.606, 8.472], [8.939, 3.952, 13.736], [10.168, 4.96, 13.696], [1.22, 8.806, 6.665], [1.073, 5.909, 11.12], [5.061, 5.419, 10.52], [9.922, 4.499, 5.928], [8.8, 5.603, 5.533], [1.813, 5.718, 7.777], [5.887, 7.891, 8.481], [9.556, 8.009, 13.949], [10.446, 4.653, 16.884], [4.451, 7.588, 12.14], [4.932, 5.23, 7.932], [3.539, 5.602, 5.71], [1.988, 9.744, 10.669], [8.101, 8.288, 14.558], [0.9, 5.006, 5.412], [4.946, 9.442, 10.282], [1.82, 8.427, 9.763], [8.133, 8.176, 10.079], [9.285, 8.226, 12.328], [4.967, 3.49, 6.018], [1.839, 7.519, 5.923], [9.818, 6.407, 14.441], [8.409, 1.913, 5.895], [7.998, 6.759, 7.77], [3.024, 1.074, 8.256], [6.336, 5.606, 21.83], [7.448, 3.856, 21.539], [2.747, 10.757, 19.114], [10.169, 0.353, 21.342], [6.084, 10.178, 15.114], [7.779, 2.107, 23.353], [3.688, 6.214, 19.066], [4.97, 2.103, 23.305], [10.168, 3.849, 21.337], [3.672, 0.353, 22.928], [10.472, 6.848, 18.719], [2.2, 0.352, 21.536], [7.45, 0.358, 21.54], [10.132, 0.856, 17.874], [1.084, 2.103, 21.818], [6.477, 5.91, 19.557], [1.086, 9.103, 21.821], [2.528, 9.104, 23.351], [2.527, 2.106, 23.344], [8.924, 3.853, 22.926], [1.086, 5.602, 21.819], [3.337, 3.976, 19.505], [9.143, 10.394, 16.235], [5.256, 2.062, 14.269], [6.337, 9.107, 21.828], [1.484, 5.319, 19.791], [5.249, 7.428, 19.0], [8.64, 4.77, 18.946], [4.92, 0.356, 21.345], [1.915, 7.299, 18.947], [7.004, 3.595, 18.476], [8.923, 0.355, 22.928], [7.781, 5.604, 23.355], [4.578, 2.77, 16.395], [10.222, 2.104, 23.298], [4.97, 5.604, 23.304], [2.198, 7.353, 21.537], [6.334, 2.106, 21.828], [3.046, 2.072, 19.878], [1.508, 10.622, 17.554], [3.673, 7.352, 22.929], [3.67, 3.853, 22.928], [7.372, 0.328, 19.221], [10.167, 7.352, 21.338], [4.97, 9.103, 23.301], [1.538, 9.133, 19.756], [2.527, 5.603, 23.35], [3.515, 4.304, 15.744], [6.496, 2.111, 19.753], [8.926, 7.353, 22.929], [7.78, 9.109, 23.355], [2.082, 3.678, 17.977], [10.548, 4.143, 18.904], [8.398, 7.556, 17.32], [4.919, 7.354, 21.344], [10.222, 5.601, 23.294], [4.919, 3.853, 21.346], [2.199, 3.855, 21.533], [10.222, 9.098, 23.297], [4.882, 10.309, 12.756], [6.611, 8.891, 19.738], [3.899, 9.083, 18.651], [0.299, 2.196, 19.303], [7.707, 9.109, 16.317], [8.35, 1.998, 18.058], [7.448, 7.357, 21.545], [1.519, 3.473, 16.073], [4.649, 9.743, 16.757], [0.195, 1.948, 16.119], [6.548, 10.318, 17.528], [4.885, 3.719, 18.27], [3.305, 9.309, 15.422], [8.306, 0.141, 11.345], [8.517, 7.09, 19.422], [3.08, 2.937, 13.193], [5.484, 7.814, 16.986], [6.886, 4.032, 12.509], [10.339, 6.764, 16.619], [1.586, 10.552, 15.18], [1.898, 7.177, 16.978], [1.068, 4.347, 14.252], [1.795, 0.717, 13.002], [7.299, 1.01, 13.049], [3.743, 6.703, 15.426], [2.733, 1.948, 15.392], [4.11, 1.034, 17.508], [8.386, 2.151, 15.364], [6.572, 3.29, 16.508], [9.096, 9.976, 18.929], [4.648, 5.085, 13.075]]}, "run_times": ["melt and quench of 2 cells with the learned potential PET-MAD, 64 runs (162 atoms): 1,963 to 6,374 s each on 4 vCPUs (AMD EPYC, Intel Xeon).", "r²SCAN relaxation, 128 runs (162 atoms): 132 to 959 s each on 16 vCPUs (AMD EPYC, Intel Xeon).", "HSE06 single point, 4 runs (162 atoms): 443 to 1,154 s each on 16 vCPUs (AMD EPYC, Intel Xeon)."]}